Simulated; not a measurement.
{"formula": "CmPoCl", "space_group": "Pnma", "property": "effective masses", "method": {"name": "r²SCAN+rVV10 without spin–orbit coupling or phonons, as the bare bands' conductivity masses, averaged over each edge's carriers at 300 K", "program": "The DFT code and BoltzTraP2 26.3.1", "known_error": "We have no test on magnets or on f bands, whose masses depend strongly on the functional."}, "notes": ["A carrier's mass is the harmonic mean over directions.", "The distance to the next band is the least at one k-point, among the states within 0.1 eV of the edge.", "The moments are held in their order, which a real crystal may have lost at 300 K. Another order, even of nearly the same energy, can halve or double a heavy mass.", "In reality an actinide's 5f bands are much changed by spin–orbit coupling and by correlation, which are left out, so the figures for any edge that is made of them are only a rough guide.", "The remaining notes are on the crystal's structure and ground state.", "Nearly all the compounds of Cm and Po from which the hull is built are copies of like elements' compounds, so a missing competing phase is likelier than usual.", "The ground state's band edges weren't searched for again with spin–orbit coupling, so its gap with that may be too wide. The ground state's two gaps alone don't show whether spin–orbit coupling has inverted the bands.", "Without spin–orbit coupling, the gap in r²SCAN+rVV10 of a compound of Pb, Bi or Po can be far wider than the real one, as it is in PbTe and Bi₂Te₃.", "With spin–orbit coupling a gap in r²SCAN+rVV10 is usually too narrow, unless the bands are inverted, so it needn't be nearer the real one than the gap without.", "r²SCAN+rVV10 can choose the wrong magnetic order, or give one to a crystal that really has none."], "caution": "Some of these results are doubtful; see the notes after them.", "values": {"electron_mass_mₑ": 0.73, "electron_masses_by_direction_mₑ": {"along b": 0.64, "along a": 0.72, "along c": 0.88}, "electron_density_of_states_mass_mₑ": 0.67, "effective_density_of_conduction_states_at_300_K_per_cm3": 1.4e+19, "distance_to_the_next_conduction_band_of_its_spin_eV": 0.24, "hole_mass_mₑ": 0.94, "hole_masses_by_direction_mₑ": {"along c": 0.48, "along b": 1.3, "along a": 2.8}, "hole_density_of_states_mass_mₑ": 1.2, "effective_density_of_valence_states_at_300_K_per_cm3": 3.2e+19, "distance_to_the_next_valence_band_of_its_spin_eV": 0.11}, "structure": {"cell": {"a": 7.89, "b": 4.437, "c": 9.438}, "sites": [["Cm", "4c", 0.2298, 0.25, 0.1302], ["Po", "4c", 0.4631, 0.25, 0.8343], ["Cl", "4c", 0.3651, 0.25, 0.442]], "relaxed_in": "r²SCAN+rVV10", "starting_structure": "a guess, made by putting other elements into another crystal's structure, with its cell estimated from like compounds, by learned potentials and a fit to DFT's volumes"}, "ground_state": {"method": "r²SCAN+rVV10", "program": "dft", "energy_above_hull_meV_per_atom": 16, "magnetic_order": "antiferromagnetic"}, "notes_on_the_results": {"notes": ["Spin–orbit coupling, which is left out, takes much of r²SCAN+rVV10's gap, so the real masses may be far from these, and even several times lighter.", "The magnetic cell is twice as large as the crystal's primitive cell. That folds the bands, so the next band can be the same one, brought from another wavevector.", "The remaining notes are on the crystal's structure and ground state.", "The crystal lies 16 meV per atom above another structure of this formula, one built by analogy in space group P4/nmm."]}, "run_times": {"this_property": ["r²SCAN+rVV10 single point with band energies, 8 runs (24 atoms, 72 k-points, spin-polarised): from 3.4 min (bands at 36 k-points) to 17 min (bands at 262 k-points) on 16 vCPUs (Intel Xeon), summing to 78 min.", "BoltzTraP2, band interpolation and Boltzmann transport (24 atoms, 38 bands, 625 irreducible k-points): 22 s on 4 vCPUs (AMD EPYC).", "Together these used 21 vCPU-hours."]}}